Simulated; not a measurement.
{"formula": "CaB4S7", "space_group": "Pmn2_1", "property": "point defect", "of": {"defect": "Be on B's site", "site": ["B", "4b", 0.2475, 0.1744, 0.389]}, "method": {"name": "HSE06 supercell at one k-point, with the atoms held where r²SCAN left them after a search in PBEsol, and corrected for its size", "program": "VASP 6.6.1, with our DFT code for the band gap and the permittivities, and pydefect 0.10.1 for the correction", "known_error": "Only two deep acceptors' levels were checked, which were 0.06 and 0.13 eV deeper than measured; it binds localised holes less deeply than our study in r²SCAN, by up to 2 eV in the widest gaps."}, "notes": ["This Be has no valence electron left to give once the defect's charge is −1, so at +1 the further holes are on the host's atoms. Only the nearest neighbours are listed, so longer bonds may be left out.", "The remaining notes are on the crystal's structure and ground state.", "The gap in r²SCAN is typically 20 to 30% too narrow, by our tests."], "caution": "Some of these results are doubtful; see the notes after them.", "values": {"host_band_gap_eV": 3.77, "stable_charges": [1, 0, -1], "further_charges_may_be_stable": true, "transition_levels": [{"charges": "+1/0", "above_valence_band_eV": 0.29, "below_conduction_band_eV": 3.49}, {"charges": "0/-1", "above_valence_band_eV": 0.43, "below_conduction_band_eV": 3.35}]}, "structure": {"cell": {"a": 13.165, "b": 5.469, "c": 5.27}, "sites": [["Ca", "2a", 0, 0.1569, 0], ["B", "4b", 0.1228, 0.6694, 0.3721], ["B", "4b", 0.2475, 0.1744, 0.389], ["S", "2a", 0, 0.8238, 0.4878], ["S", "4b", 0.1232, 0.3328, 0.4668], ["S", "4b", 0.1255, 0.7124, 1.0106], ["S", "4b", 0.2402, 0.8385, 0.5111]], "relaxed_in": "r²SCAN", "starting_structure": "a calculated one from the Alexandria database"}, "ground_state": {"method": "r²SCAN", "program": "our DFT code", "energy_above_hull_meV_per_atom": 43, "magnetic_order": "none"}, "notes_on_the_results": {"notes": ["Charges from +3 to −1 were calculated, in a supercell of 96 atoms whose images lie 10.9 Å apart. There, at one mean-value k-point, away from Γ, VASP relaxed 15 defect structures with PBEsol, and then, with r²SCAN, the best at each charge that the defect held. A relaxation stops, often at its first step in the second functional, once it is predicted to gain under 4 meV more in the first or 8 meV in the second, and that gain is counted. One that runs out of steps may have up to 50 meV left. The size correction (after Kumagai and Oba) uses a static permittivity of 11.1 to 17.9 by axis. Of two sites it is on the one that is lowest at a charge of −1, by 0.27 eV in PBEsol. Its other charges were started only there, and on another site its levels may differ.", "VASP then ran HSE06 on three of the defect's structures and on the perfect cell, with the atoms held. Those are the states that were stable in r²SCAN or might become so, and the hybrid hasn't tested any other charge. The valence-band top is the perfect cell's highest level, moved by r²SCAN's step from its k-point to the true top, and the gap of 3.8 eV is HSE06's by our DFT code.", "As the Fermi level rises through the gap, the defect's charge goes from +1 to 0, then −1. (+1/0) lies 0.29 eV above the valence-band top and 3.49 eV below the conduction-band bottom. (0/−1) lies 0.43 eV above the valence-band top and 3.35 eV below the conduction-band bottom.", "Counting from the valence-band top, the study from r²SCAN's energies, in the same gap, has (0/−1) at 0.64 eV. That study's energy at a charge of 0 isn't plain r²SCAN's, whose self-interaction tends to spread a carrier. The trapped hole's energy is taken from its orbital, as calculated in the same structure without that carrier.", "At a charge of −1, it has 4 S at 2.02 to 2.11 Å, where B had 4 S at 1.90 to 2.00 Å. At a charge of 0, with one unpaired electron and 74% of the atoms' spin on two S, it has 4 S at 2.03 to 2.10 Å, where B had 4 S at 1.90 to 2.00 Å. At a charge of +1, it has 4 S at 1.95 to 2.07 Å, where B had 4 S at 1.90 to 2.00 Å, and lies 0.4 Å off the site, and 2 S atoms have moved 0.7 to 0.8 Å off their sites, and two S have formed a bond of 2.17 Å.", "With self-interaction taken out, the study in r²SCAN traps a hole 0.64 eV from the valence-band top, at a charge of 0. Methods can differ by half an eV or more on such a carrier, even on one structure.", "No starting structure put a second hole into the first one's distortion, so a state with two may lie lower than any here, which would deepen its level or add one.", "The charge 0 is stable by only 0.07 eV, which is within this method's error, so it may not be stable at all. In the study in r²SCAN, the last hole at a charge of +1 is bound hardly more deeply, if at all, than one that traps itself in the perfect crystal, which gains 0.28 eV with its self-interaction avoided. So it may belong or pass to the host, and that charge may not be stable. HSE06 often makes so wide a gap too narrow, by a few tenths of an eV or, in the widest, by over 2 eV, so levels may lie further from one edge or both than is given, and one just inside the true gap may be missed."]}, "run_times": {"this_property": ["Our DFT code, r²SCAN single point (24 atoms, 36 k-points): 22 s on 4 vCPUs (Intel Xeon).", "Our DFT code, HSE06 single point with band energies (24 atoms, 18 k-points, bands at 6 k-points): 99 s on 16 vCPUs (AMD EPYC).", "Our DFT code, r²SCAN single point with band energies (24 atoms, 64 k-points, bands at 4 k-points): 52 s on 4 vCPUs (Intel Xeon).", "Our DFT code, r²SCAN DFPT Γ-point phonons, permittivity and Born charges with their ground state (24 atoms, 36 k-points, further k-points of its own for the field's response): 71 s on 16 vCPUs (AMD EPYC).", "Our DFT code, r²SCAN DFPT Γ-point phonons with their ground state (24 atoms, 100 k-points): 90 s on 16 vCPUs (AMD EPYC).", "pydefect, finite-size charge corrections, 20 runs: 2 to 6 s each on 4 vCPUs, summing to 63 s.", "Its runs, timed or not, include those on the perfect crystal, and the semilocal search for the defect's structures."]}}